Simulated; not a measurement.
{"formula": "Y2O3", "space_group": "Ia-3", "property": "Seebeck coefficient against doping and temperature", "of": {"carriers": "holes"}, "method": {"name": "Boltzmann equation at a constant relaxation time, on HSE06's bands with spin–orbit coupling, as our own script fitted them to its levels and r²SCAN's", "program": "Our DFT code and BoltzTraP2 26.3.1", "known_error": "In our only tests with gaps over 1 eV in r²SCAN, on three oxides and TiCoSb, whose gaps reach 2.2 eV, it fell short of all 14 measured coefficients, typically by a third."}, "notes": ["BoltzTraP2 interpolated the bands from 44 k-points that symmetry leaves distinct, and misses further points near the edges by about 2 meV.", "Each mass is that of one parabolic band with as many holes and the same conductivity or Seebeck coefficient.", "While one sign of carrier conducts, the coefficient depends on how the relaxation time changes with energy, and not on its length. The second set of values has scattering in proportion to the density of states, which in doped crystals missed measurements by more, nearly always falling short, and sometimes had the wrong sign.", "Doping only moves the Fermi level in the static crystal's bands, which is crude at 10²¹ per cm³. Phonon drag and polarons are left out, and whether the crystal can be so doped or so heated isn't calculated.", "The remaining notes are on the crystal's structure and ground state.", "The gap in r²SCAN is typically 20 to 30% too narrow, by our tests."], "caution": "Some of these results are doubtful; see the notes after them.", "structure": {"cell": {"a": 10.61}, "sites": [["Y", "8a", 0, 0, 0], ["Y", "24d", 0.2825, 0, 0.25], ["O", "48e", 0.0983, 0.1408, 0.6299]], "relaxed_in": "r²SCAN", "starting_structure": "a measured one from the Crystallography Open Database"}, "values": {"net_doping_per_cm3": [1e+18, 1e+19, 1e+20, 1e+21], "seebeck_coefficient_microvolt_per_K": {"300 K": [761, 562, 364, 162], "600 K": [803, 605, 406, 206], "900 K": [836, 638, 439, 241]}, "seebeck_coefficient_with_scattering_by_density_of_states_microvolt_per_K": {"300 K": [747, 549, 351, 155], "600 K": [790, 591, 393, 192], "900 K": [818, 620, 421, 221]}, "conductivity_over_relaxation_time_1e18_per_ohm_m_s": {"300 K": [0.0061, 0.061, 0.61, 5.8], "600 K": [0.0045, 0.045, 0.45, 4.2], "900 K": [0.0034, 0.034, 0.34, 3.2]}, "fermi_level_below_the_valence_band_top_eV": {"300 K": [-0.18, -0.12, -0.06, 0.01], "600 K": [-0.4, -0.28, -0.16, -0.03], "900 K": [-0.64, -0.46, -0.28, -0.09]}, "conductivity_mass_in_electron_masses": {"300 K": [4.6, 4.6, 4.6, 4.9], "600 K": [6.2, 6.2, 6.2, 6.7], "900 K": [8.2, 8.3, 8.3, 8.8]}, "seebeck_mass_in_electron_masses": {"300 K": [7.9, 7.9, 7.8, 6.9], "600 K": [5.5, 5.5, 5.5, 5.0], "900 K": [4.7, 4.7, 4.7, 4.5]}, "highest_power_factor_over_relaxation_time_1e10_W_per_m_K2_s": {"300 K": 16, "600 K": 18, "900 K": 19}, "doping_at_that_power_factor_per_cm3": {"300 K": 8e+20, "600 K": 1e+21, "900 K": 1e+21}, "seebeck_coefficient_at_that_power_factor_microvolt_per_K": {"300 K": 186, "600 K": 206, "900 K": 241}, "gap_of_these_bands_eV": 5.65}, "ground_state": {"method": "r²SCAN", "program": "our DFT code", "energy_above_hull_meV_per_atom": 0, "magnetic_order": "none"}, "notes_on_the_results": {"notes": ["The bands are r²SCAN's, corrected by a fit to HSE06's own levels at 33 k-points. Near the edges the fit misses a point that is left out of it by about 2 meV, on average.", "The bands have a gap of 5.65 eV, against a gap of 4.67 eV in r²SCAN with spin–orbit coupling.", "Within 0.3 eV of their top, the valence bands have maxima at a point near k = (0.5, 0, 0) (6 valleys), at Γ (one valley, 0.02 eV lower), at Γ (one valley, 0.06 eV lower), at H (one valley, shared by 2 bands, 0.14 eV lower) and further off at other points. Here k is in the reciprocal axes of the conventional cell. Valleys with a barrier of under 15 meV between them count as one.", "The highest power factor is sought among the dopings of 10¹⁷ to 10²¹ per cm³ that give the coefficient the carriers' own sign, and leave the Fermi level within 0.5 eV of the gap. At 600 and 900 K it is still rising at one of those limits.", "The remaining notes are on the crystal's structure and ground state.", "Only estimates put some other structures of this formula higher, so one may still be lower. They rest partly on a stored DFT result in ABINIT's r²SCAN, shifted by a fit to the scale of our DFT code's r²SCAN, and partly on structures that a learned potential relaxed, and DFT didn't."]}, "run_times": {"this_property": ["Our DFT code, r²SCAN+SOC single point with band energies, 4 runs (40 atoms, 3×3×3 k-mesh): from 1.8 min (bands at 8 k-points) to 6.7 min (bands at 45 k-points) on 16 vCPUs, summing to 15 min.", "Gaussian-process model of a hybrid's correction to the bands, 3 runs: 2 s each on 4 vCPUs (Intel Xeon), summing to 6 s.", "Our DFT code, HSE06+SOC single point with band energies, 5 runs (40 atoms, 2×2×2 k-mesh, bands at 6 k-points, light settings): 5.5 to 14 min each on 32 vCPUs, summing to 43 min.", "BoltzTraP2, band interpolation and Boltzmann transport (40 atoms, 40 bands, 44 irreducible k-points): 8 s on 4 vCPUs (Intel Xeon).", "BoltzTraP2, band interpolation and search for valleys (40 atoms, 40 bands, 44 irreducible k-points): 3 s on 4 vCPUs (Intel Xeon).", "Together these used 27 vCPU-hours."]}}